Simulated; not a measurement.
{"formula": "Hg(IO3)2", "space_group": "P2_1", "property": "Seebeck coefficient against doping and temperature", "of": {"carriers": "electrons"}, "method": {"name": "Boltzmann equation at a constant relaxation time, on HSE06's bands with spin–orbit coupling, as our own script fitted them to its levels and r²SCAN's", "program": "The DFT code and BoltzTraP2 26.3.1", "known_error": "In our only tests with gaps over 1 eV in r²SCAN, on three oxides and TiCoSb, whose gaps reach 2.2 eV, it fell short of all 14 measured coefficients, typically by a third."}, "notes": ["BoltzTraP2 interpolated the bands from 177 k-points that symmetry leaves distinct, and misses further points near the edges by about 1 meV.", "Each mass is that of one parabolic band with as many electrons and the same conductivity or Seebeck coefficient.", "The values without an axis are for grains of all orientations side by side. In so low a symmetry the axes are the conductivity's principal ones, which are found anew at each doping and temperature.", "While one sign of carrier conducts, the coefficient depends on how the relaxation time changes with energy, and not on its length. The second set of values has scattering in proportion to the density of states, which in doped crystals missed measurements by more, nearly always falling short, and sometimes had the wrong sign.", "The highest power factor is sought among the dopings of 10¹⁷ to 10²¹ per cm³ that give the coefficient the carriers' own sign, and leave the Fermi level within 0.5 eV of the gap.", "Doping only moves the Fermi level in the static crystal's bands, which is crude at 10²¹ per cm³. Phonon drag and polarons are left out, and whether the crystal can be so doped or so heated isn't calculated.", "The remaining notes are on the crystal's structure and ground state.", "The gap in r²SCAN+rVV10 is typically 20 to 30% too narrow, by our tests."], "structure": {"cell": {"a": 5.707, "b": 5.616, "c": 8.915, "beta": 102.88}, "sites": [["Hg", "2a", 0.0792, 0, 0.1724], ["I", "2a", 0.2741, 0.4816, 0.5724], ["I", "2a", 0.4355, 0.5209, 0.1526], ["O", "2a", 0.0355, 0.6902, 0.5812], ["O", "2a", 0.1688, 0.3369, 0.0686], ["O", "2a", 0.2294, 0.3216, 0.7449], ["O", "2a", 0.3109, 0.6704, 0.3022], ["O", "2a", 0.3375, 0.7552, 0.0113], ["O", "2a", 0.4714, 0.1718, 0.3402]], "relaxed_in": "r²SCAN+rVV10", "starting_structure": "a measured one from the Crystallography Open Database"}, "values": {"net_doping_per_cm3": [1e+18, 1e+19, 1e+20, 1e+21], "seebeck_coefficient_microvolt_per_K": {"300 K": [-561, -365, -187, -60], "600 K": [-670, -472, -278, -108], "900 K": [-723, -525, -329, -145]}, "seebeck_coefficient_with_scattering_by_density_of_states_microvolt_per_K": {"300 K": [-480, -286, -114, -20], "600 K": [-589, -392, -202, -60], "900 K": [-656, -458, -264, -100]}, "seebeck_coefficient_by_axis_microvolt_per_K": {"best conducting": {"300 K": [-568, -372, -192, -68], "600 K": [-679, -481, -288, -118], "900 K": [-731, -533, -337, -151]}, "second": {"300 K": [-553, -358, -183, -49], "600 K": [-656, -458, -264, -88], "900 K": [-705, -507, -310, -125]}, "third": {"300 K": [-553, -357, -175, -55], "600 K": [-663, -465, -273, -118], "900 K": [-734, -536, -341, -169]}}, "conductivity_over_relaxation_time_1e18_per_ohm_m_s": {"300 K": [0.018, 0.18, 1.7, 12], "600 K": [0.014, 0.14, 1.4, 11], "900 K": [0.011, 0.11, 1.1, 9.3]}, "conductivity_over_relaxation_time_by_axis_1e18_per_ohm_m_s": {"best conducting": {"300 K": [0.028, 0.28, 2.7, 22], "600 K": [0.024, 0.24, 2.3, 19], "900 K": [0.02, 0.2, 2.0, 17]}, "second": {"300 K": [0.02, 0.2, 1.8, 12], "600 K": [0.014, 0.14, 1.4, 9.8], "900 K": [0.011, 0.11, 1.0, 8.1]}, "third": {"300 K": [0.0055, 0.054, 0.5, 3.0], "600 K": [0.0039, 0.039, 0.37, 2.7], "900 K": [0.0032, 0.032, 0.31, 2.6]}}, "fermi_level_above_the_conduction_band_bottom_eV": {"300 K": [-0.1, -0.04, 0.03, 0.16], "600 K": [-0.27, -0.15, -0.03, 0.14], "900 K": [-0.47, -0.29, -0.11, 0.11]}, "conductivity_mass_in_electron_masses": {"300 K": [1.6, 1.6, 1.7, 2.3], "600 K": [2.0, 2.0, 2.1, 2.7], "900 K": [2.5, 2.5, 2.5, 3.0]}, "seebeck_mass_in_electron_masses": {"300 K": [1.7, 1.7, 1.9, 2.1], "600 K": [2.0, 2.0, 2.0, 2.0], "900 K": [2.0, 2.0, 2.0, 1.9]}, "highest_power_factor_over_relaxation_time_1e10_W_per_m_K2_s": {"300 K": 6.9, "600 K": 15, "900 K": 20}, "doping_at_that_power_factor_per_cm3": {"300 K": 3e+20, "600 K": 4e+20, "900 K": 7e+20}, "seebeck_coefficient_at_that_power_factor_microvolt_per_K": {"300 K": -116, "600 K": -164, "900 K": -174}, "gap_of_these_bands_eV": 4.17}, "ground_state": {"method": "r²SCAN+rVV10", "program": "dft", "energy_above_hull_meV_per_atom": 0, "magnetic_order": "none"}, "notes_on_the_results": {"notes": ["The bands are r²SCAN's, corrected by a fit to HSE06's own levels at 36 k-points. Near the edges the fit misses a point that is left out of it by about 8 meV, on average.", "The bands have a gap of 4.17 eV, against a gap of 3.17 eV in r²SCAN with spin–orbit coupling.", "Within 0.3 eV of their bottom, the conduction bands have minima at a point near k = (0.43, 0, −0.56) (2 valleys, in one spin–orbit branch). Here k is in the reciprocal axes of the conventional cell. Near the valence band's top the fit misses one of HSE06's own levels by 36 meV. Valleys with a barrier of under 15 meV between them count as one. Where the coupling parts the spins, a valley that is named for a point may lie beside it."]}, "run_times": {"this_property": ["r²SCAN single point (18 atoms, 36 k-points): 23 s on 4 vCPUs (AMD EPYC).", "r²SCAN single point (18 atoms, 160 k-points): 16 s on 16 vCPUs (AMD EPYC).", "r²SCAN single point with band energies (18 atoms, 36 k-points, bands at 96 k-points): 20 s on 16 vCPUs (AMD EPYC).", "r²SCAN single point with band energies (18 atoms, 36 k-points, bands at 17 k-points): 42 s on 4 vCPUs (AMD EPYC).", "r²SCAN+SOC single point with band energies, 6 runs (18 atoms, 36 k-points): from 18 s (bands at 6 k-points) to 50 s (bands at 57 k-points) on 16 vCPUs (AMD EPYC), summing to 3.3 min.", "Gaussian-process model of a hybrid's correction to the bands, 3 runs: 1 to 2 s each on 4 vCPUs (Intel Xeon), summing to 4 s.", "HSE06+SOC single point with band energies, 3 runs (18 atoms, 12 k-points, light settings): from 2.6 min to 3.0 min (both of those: bands at 9 k-points) on 16 vCPUs (AMD EPYC), summing to 8.4 min.", "BoltzTraP2, band interpolation and Boltzmann transport (18 atoms, 30 bands, 177 irreducible k-points): 9 s on 4 vCPUs (Intel Xeon).", "BoltzTraP2, band interpolation and search for valleys (18 atoms, 30 bands, 177 irreducible k-points): 3 s on 4 vCPUs (Intel Xeon).", "Together these used 3.4 vCPU-hours."]}}